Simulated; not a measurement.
{"material": "amorphous SiO₂/largely crystalline HfO₂ with an oxide layer of 75% Nb and 25% Ge", "family": "dipole layers between amorphous silica and largely crystalline hafnia", "design": {"dopant": "Ge", "codopant": "Nb", "share": 75}, "added_cations_1e14_per_cm2": {"Ge": 1.81, "Nb": 5.44}, "method": "Learned potentials made this structure. NEP89 quenched the two films, and PET-MAD relaxed them, and then, with every mass set to 25 u, melted the middle of the stack at 5000 K, held it at 3200 K for 4.5 ps, cooled it to 1400 K in 9 ps and then to 100 K, and relaxed it. r²SCAN at 500 eV (PAW, Γ point, dipole correction) then relaxed it for up to 12 steps, towards 0.12 eV/Å. Atoms tagged 0 stayed where the potentials put them, and those tagged 2 moved as one body. The undoped stacks' and crystalline oxides' values were calculated beforehand in the DFT code, with the same PAW files. A threshold shift is the vacuum step of a blank, which is the same stack with a layer of HfO₂, less this stack's.", "check_against_measurements": "This method missed its check: for six elements, differences between mean shifts were 0.32 V off, where 0.25 was allowed and predicting no change gives 0.44. That supports a large change's direction, and not its size. The other quantities are unchecked. No measured shift was compared for Ge. No measured shift was compared for Nb.", "limits": "There is no silicon channel, gate metal or fixed charge, and the layer was put at the interface by hand. The potentials have no explicit long-range electrostatics. PET-MAD's energies favour large dipoles more than r²SCAN's do, so it probably exaggerates differences between layers. The slab's free faces can set its gap. The melt's height is fixed by an assumed volume for each oxide, which the added thickness mostly repeats.", "note": "This is one small glass. Its step scatters from glass to glass by 0.6 to 1.2 V, depending on the layer, so only the mean of many is a prediction. A state's shares are as the DFT code divides it among the atoms, and another division would give other shares.", "zero_of_the_shifts": "The blank only adds HfO₂ to HfO₂, which should shift nothing, yet its vacuum step lies 0.26 ± 0.05 V from that of the stack with no layer, for an unknown cause. So the zero of these shifts is unsure by about that much, and those from the blank were mostly more negative than the measured ones. This layer's mean shift is negative from the blank and positive from the stack with no layer, so the calculation doesn't show which way it moves a threshold.", "threshold_shift_of_all_cells_V": {"mean": -0.16, "standard_error": 0.061, "cells": 126, "mean_from_the_stack_with_no_layer": 0.1}, "r2SCAN": {"vacuum_step_hafnia_less_silica_eV": -1.684, "slab_gap_eV": 2.917, "highest_filled_state_shares": {"Si": 0.03, "O": 0.93, "Hf": 0.0, "Nb": 0.04, "Ge": 0.0}, "lowest_empty_state_shares": {"Si": 0.0, "O": 0.32, "Hf": 0.03, "Nb": 0.65, "Ge": 0.0}, "threshold_shift_V": 0.14, "largest_force_left_eV_per_angstrom": 0.092, "dopants": {"Ge": {"effective_coordination_number": 4.3, "oxygen_bond_angstrom": 1.787, "share_of_its_oxygens_on_Si": 0.44, "share_of_its_oxygens_on_Hf": 0.33}, "Nb": {"effective_coordination_number": 4.42, "oxygen_bond_angstrom": 1.901, "share_of_its_oxygens_on_Si": 0.24, "share_of_its_oxygens_on_Hf": 0.48}}, "Si_O_Si_bridges": 42, "oxygens_on_one_Si": 12, "O_O_bonds": 0}, "structure_from_the_learned_potentials": {"cell_angstrom": [10.5, 10.5, 30.0], "elements": "Si O Si Si Si O O O O Si O O Si O O O O O Si O O Si O O Si Si O Si O Si O O O O Si O O Si O Si O O O Si Si O Si Si Si O Si O O O Si O O O O O O O O Si O O O O O Si O O Hf O Hf O O O O O O Hf O O O Hf Hf O Hf O O Hf Hf Hf O O Hf O Hf O O Hf Hf Hf O Hf O O O Hf O O Hf Hf Hf O O O O O O Hf O O Hf O O O O O O O O O O Hf O O Hf Hf O O O O O Nb Nb O O O O O O Nb O O O Nb Ge O Nb Ge O O O O O O O Nb O", "tags": "000010011100010000011100110110011101101110000110110000111001101111001000221212122212212122222111211121122122221122122121122111222221111112111111111111111111111111111111111", "positions_angstrom": [[8.664, 9.329, 6.434], [10.185, 8.838, 6.374], [7.684, 6.596, 6.288], [7.259, 2.282, 8.713], [9.447, 8.647, 11.0], [2.057, 10.131, 6.356], [5.978, 1.662, 7.92], [1.105, 3.833, 12.298], [4.058, 7.793, 12.262], [2.746, 2.353, 9.359], [9.453, 3.037, 5.441], [3.985, 9.291, 7.831], [4.941, 5.082, 6.461], [9.569, 10.279, 10.869], [10.035, 4.465, 7.69], [1.264, 8.725, 8.419], [8.048, 9.364, 7.954], [1.68, 3.224, 8.487], [7.469, 8.053, 8.754], [3.938, 10.419, 12.701], [3.22, 7.567, 9.605], [9.532, 1.445, 13.87], [6.226, 5.941, 5.944], [8.746, 0.332, 5.824], [5.206, 4.426, 9.446], [4.737, 6.196, 12.088], [8.416, 2.32, 7.598], [8.865, 1.256, 11.105], [4.063, 3.275, 9.652], [5.539, 1.998, 6.374], [4.389, 0.881, 6.104], [9.166, 5.058, 12.064], [0.307, 7.857, 10.514], [7.691, 1.382, 9.994], [3.386, 0.126, 7.145], [2.11, 1.924, 10.809], [0.403, 4.951, 10.095], [2.026, 5.938, 6.308], [8.422, 1.288, 12.671], [3.739, 9.311, 11.612], [6.681, 3.712, 9.31], [6.88, 1.986, 5.451], [7.811, 8.13, 5.686], [4.512, 8.522, 9.132], [0.859, 4.606, 8.604], [9.728, 2.662, 10.857], [1.699, 2.26, 12.365], [1.22, 8.806, 6.798], [10.274, 4.126, 11.336], [5.148, 5.538, 10.655], [9.922, 4.499, 6.061], [8.8, 5.603, 5.665], [1.813, 5.718, 7.909], [5.887, 7.891, 8.613], [8.888, 6.56, 16.098], [0.442, 1.45, 13.015], [9.157, 8.101, 12.495], [4.932, 5.23, 8.064], [3.539, 5.602, 5.842], [2.237, 9.41, 10.991], [3.149, 7.879, 17.514], [0.9, 5.006, 5.544], [4.822, 9.473, 10.402], [1.74, 8.324, 9.882], [8.125, 8.116, 10.203], [8.491, 6.368, 14.53], [4.967, 3.49, 6.15], [1.839, 7.519, 6.055], [9.654, 0.237, 14.948], [8.409, 1.913, 6.027], [7.998, 6.759, 7.902], [3.024, 1.074, 8.388], [6.298, 5.201, 23.034], [7.41, 3.451, 22.743], [7.963, 8.897, 18.461], [10.131, 10.449, 22.546], [8.075, 6.948, 19.134], [7.74, 1.702, 24.557], [8.401, 7.96, 16.723], [4.931, 1.698, 24.509], [10.13, 3.444, 22.541], [3.634, 10.448, 24.132], [0.56, 6.95, 18.999], [2.162, 10.448, 22.74], [7.411, 10.453, 22.744], [10.105, 0.015, 20.317], [1.046, 1.698, 23.022], [3.121, 3.83, 19.966], [1.048, 8.698, 23.025], [2.489, 8.699, 24.555], [2.489, 1.701, 24.548], [8.886, 3.448, 24.13], [1.048, 5.197, 23.023], [9.788, 3.342, 20.386], [5.781, 3.558, 18.638], [8.195, 5.218, 16.838], [6.299, 8.702, 23.032], [5.887, 5.181, 20.788], [0.217, 0.073, 16.594], [0.605, 5.192, 20.931], [4.882, 10.451, 22.549], [4.856, 7.113, 20.391], [4.357, 6.4, 16.884], [8.885, 10.451, 24.132], [7.742, 5.2, 24.559], [1.811, 5.226, 19.3], [10.183, 1.699, 24.502], [4.932, 5.2, 24.508], [2.16, 6.948, 22.741], [6.295, 1.702, 23.032], [8.954, 1.579, 20.512], [3.827, 9.053, 19.905], [3.634, 6.948, 24.133], [3.632, 3.448, 24.132], [5.308, 10.396, 20.307], [10.129, 6.947, 22.542], [4.932, 8.698, 24.505], [1.478, 0.197, 18.793], [2.489, 5.198, 24.554], [3.645, 5.22, 12.78], [6.384, 10.069, 18.686], [8.888, 6.949, 24.133], [7.742, 8.705, 24.559], [6.148, 1.701, 20.932], [4.955, 3.258, 20.473], [4.062, 9.316, 14.901], [4.881, 6.949, 22.548], [10.184, 5.197, 24.498], [4.881, 3.449, 22.55], [2.161, 3.45, 22.737], [10.184, 8.694, 24.501], [5.492, 6.416, 18.554], [6.117, 8.614, 20.946], [8.877, 8.878, 20.386], [1.0, 1.719, 20.868], [9.683, 6.925, 20.482], [9.481, 10.177, 18.285], [7.41, 6.952, 22.749], [2.035, 8.567, 19.11], [7.312, 5.106, 19.016], [8.617, 5.072, 20.616], [0.921, 8.809, 20.844], [8.61, 3.57, 18.628], [2.327, 5.574, 17.401], [2.705, 6.725, 15.196], [3.466, 0.578, 14.543], [2.214, 1.963, 19.243], [2.963, 6.71, 20.043], [0.844, 3.371, 18.948], [2.909, 2.096, 13.383], [3.41, 2.296, 17.725], [9.143, 2.816, 14.719], [0.004, 6.299, 16.156], [2.075, 5.342, 13.909], [0.659, 6.417, 13.292], [10.037, 1.978, 17.051], [1.681, 4.051, 14.961], [5.058, 2.832, 16.878], [1.551, 7.063, 16.582], [3.772, 1.41, 20.19], [5.489, 8.172, 14.146], [9.423, 6.487, 13.084], [0.923, 8.686, 17.02], [5.972, 6.551, 13.039], [1.952, 0.531, 15.619], [7.032, 2.44, 16.608], [6.759, 9.278, 13.911], [4.764, 1.562, 15.479], [4.728, 4.458, 16.195], [8.714, 3.162, 16.604], [5.696, 7.274, 15.795]]}, "structure_after_r2SCAN": {"cell_angstrom": [10.5, 10.5, 30.0], "elements": "Si O Si Si Si O O O O Si O O Si O O O O O Si O O Si O O Si Si O Si O Si O O O O Si O O Si O Si O O O Si Si O Si Si Si O Si O O O Si O O O O O O O O Si O O O O O Si O O Hf O Hf O O O O O O Hf O O O Hf Hf O Hf O O Hf Hf Hf O O Hf O Hf O O Hf Hf Hf O Hf O O O Hf O O Hf Hf Hf O O O O O O Hf O O Hf O O O O O O O O O O Hf O O Hf Hf O O O O O Nb Nb O O O O O O Nb O O O Nb Ge O Nb Ge O O O O O O O Nb O", "tags": "000010011100010000011100110110011101101110000110110000111001101111001000221212122212212122222111211121122122221122122121122111222221111112111111111111111111111111111111111", "positions_angstrom": [[8.664, 9.329, 6.434], [10.185, 8.838, 6.374], [7.684, 6.596, 6.288], [7.259, 2.282, 8.713], [9.476, 8.561, 10.976], [2.057, 10.131, 6.356], [5.978, 1.662, 7.92], [1.232, 3.715, 12.324], [4.156, 7.7, 12.249], [2.779, 2.364, 9.334], [9.453, 3.037, 5.441], [3.985, 9.291, 7.831], [4.941, 5.082, 6.461], [9.605, 10.19, 10.807], [10.035, 4.465, 7.69], [1.264, 8.725, 8.419], [8.048, 9.364, 7.954], [1.68, 3.224, 8.487], [7.469, 8.053, 8.754], [3.984, 10.332, 12.694], [3.233, 7.54, 9.573], [9.828, 1.204, 13.833], [6.226, 5.941, 5.944], [8.746, 0.332, 5.824], [5.237, 4.424, 9.427], [4.854, 6.14, 12.083], [8.416, 2.32, 7.598], [8.947, 1.182, 11.09], [4.095, 3.281, 9.622], [5.539, 1.998, 6.374], [4.389, 0.881, 6.104], [9.319, 4.947, 12.137], [0.315, 7.76, 10.455], [7.74, 1.398, 10.011], [3.386, 0.126, 7.145], [2.245, 1.872, 10.793], [0.466, 4.889, 10.126], [2.026, 5.938, 6.308], [8.639, 1.144, 12.697], [3.766, 9.2, 11.63], [6.71, 3.714, 9.294], [6.88, 1.986, 5.451], [7.811, 8.13, 5.686], [4.512, 8.522, 9.132], [0.859, 4.606, 8.604], [9.836, 2.572, 10.874], [1.891, 2.171, 12.358], [1.22, 8.806, 6.798], [10.401, 4.018, 11.37], [5.226, 5.537, 10.623], [9.922, 4.499, 6.061], [8.8, 5.603, 5.665], [1.813, 5.718, 7.909], [5.887, 7.891, 8.613], [9.439, 6.336, 16.142], [0.702, 1.234, 12.944], [9.264, 7.988, 12.479], [4.932, 5.23, 8.064], [3.539, 5.602, 5.842], [2.246, 9.287, 11.047], [3.769, 7.639, 17.513], [0.9, 5.006, 5.544], [4.816, 9.45, 10.41], [1.75, 8.271, 9.867], [8.118, 8.075, 10.212], [8.9, 6.231, 14.613], [4.967, 3.49, 6.15], [1.839, 7.519, 6.055], [9.992, -0.033, 14.886], [8.409, 1.913, 6.027], [7.998, 6.759, 7.902], [3.024, 1.074, 8.388], [7.066, 4.879, 23.047], [8.177, 3.129, 22.756], [8.625, 8.613, 18.583], [10.898, 10.126, 22.559], [8.81, 6.643, 19.192], [8.508, 1.38, 24.57], [9.0, 7.741, 16.81], [5.699, 1.376, 24.522], [10.898, 3.122, 22.555], [4.401, 10.126, 24.146], [1.28, 6.653, 18.979], [2.929, 10.125, 22.754], [8.179, 10.131, 22.757], [10.853, -0.29, 20.344], [1.814, 1.376, 23.036], [3.816, 3.497, 19.976], [1.816, 8.376, 23.038], [3.257, 8.377, 24.568], [3.256, 1.379, 24.562], [9.653, 3.126, 24.144], [1.815, 4.875, 23.037], [10.52, 3.034, 20.395], [6.436, 3.301, 18.648], [8.796, 4.974, 16.887], [7.066, 8.38, 23.045], [6.619, 4.871, 20.805], [0.619, -0.255, 16.49], [1.358, 4.882, 20.92], [5.65, 10.129, 22.563], [5.583, 6.804, 20.422], [5.011, 6.167, 16.941], [9.653, 10.128, 24.146], [8.51, 4.877, 24.573], [2.535, 4.905, 19.276], [10.951, 1.377, 24.515], [5.7, 4.878, 24.521], [2.928, 6.626, 22.755], [7.063, 1.379, 23.046], [9.701, 1.273, 20.542], [4.55, 8.71, 19.972], [4.402, 6.625, 24.147], [4.399, 3.126, 24.146], [6.009, 10.094, 20.348], [10.896, 6.625, 22.555], [5.699, 8.376, 24.518], [2.193, -0.136, 18.915], [3.256, 4.876, 24.567], [3.814, 5.101, 12.757], [7.05, 9.796, 18.714], [9.655, 6.626, 24.146], [8.509, 8.382, 24.572], [6.878, 1.39, 20.944], [5.667, 2.934, 20.474], [4.422, 9.299, 14.883], [5.648, 6.626, 22.562], [10.951, 4.874, 24.512], [5.648, 3.126, 22.563], [2.928, 3.128, 22.75], [10.951, 8.371, 24.514], [6.211, 6.18, 18.559], [6.876, 8.301, 20.943], [9.626, 8.574, 20.444], [1.738, 1.44, 20.898], [10.436, 6.617, 20.499], [10.129, 9.908, 18.338], [8.178, 6.63, 22.762], [2.764, 8.285, 19.15], [8.015, 4.818, 19.058], [9.359, 4.756, 20.645], [1.648, 8.449, 20.881], [9.292, 3.273, 18.64], [2.963, 5.335, 17.361], [3.132, 6.572, 15.128], [3.779, 0.552, 14.508], [2.928, 1.647, 19.248], [3.71, 6.358, 20.018], [1.553, 3.04, 18.917], [3.114, 2.051, 13.382], [4.107, 1.967, 17.746], [9.577, 2.575, 14.724], [0.558, 6.104, 16.13], [2.283, 5.266, 13.918], [0.903, 6.369, 13.216], [10.589, 1.667, 17.01], [1.907, 3.961, 14.964], [5.705, 2.583, 16.829], [2.124, 6.834, 16.61], [4.498, 1.093, 20.211], [5.769, 8.081, 14.154], [9.663, 6.405, 13.075], [1.519, 8.467, 16.984], [6.126, 6.479, 12.995], [2.312, 0.418, 15.63], [7.62, 2.15, 16.616], [7.046, 9.151, 13.827], [5.194, 1.521, 15.339], [5.392, 4.249, 16.244], [9.313, 2.899, 16.616], [6.148, 7.178, 15.777]]}, "run_times": ["melt and quench of 2 cells with the learned potential PET-MAD, 64 runs (171 atoms): 3,231 to 6,951 s each on 4 vCPUs (AMD EPYC).", "r²SCAN relaxation, 127 runs (171 atoms): 97 to 907 s each on 16 vCPUs (AMD EPYC, Intel Xeon).", "HSE06 single point, 4 runs (171 atoms): 388 to 1,281 s each on 16 vCPUs (AMD EPYC, Intel Xeon)."]}